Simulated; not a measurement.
{"formula": "BaAl2O4", "space_group": "P6_3", "property": "surface energy and band edges", "of": {"face": "(0 0 0 1)", "terminations": ["4 Al, with 3 O at 0.26 Å beneath it as cut", "Ba3O3, with BaO at 0.10 Å beneath it as cut"]}, "method": {"name": "r²SCAN on a slab, with HSE06 for the band edges that are marked so", "program": "dft", "known_error": "In our tests on ten faces, ionisation energies were on average 0.4 eV off in HSE06 and 0.8 in r²SCAN, and up to 1.1 and 1.7 too low (MgO), and seven faces' affinities 0.3 and 0.4 eV off on average, and up to 0.9 and 1.2; the surface energy is untested."}, "notes": ["The band edges are the crystal's own, and leave out the face's states in the gap, which either side may hold.", "The cut breaks 12.7 Ba–O (2.78 to 3.22 Å) and 4.2 Al–O (1.75 to 1.76 Å) bonds per nm², for the two new faces together.", "The slab's two sides differ, so its energy and stress are their means, and any pair of numbers is in the order of the terminations.", "The slab is bare and stoichiometric. A learned potential (PET-OMat) chose its cut and starting positions, from which r²SCAN relaxed it, with its middle held. A reconstruction may have been missed.", "The remaining notes are on the crystal's structure and ground state.", "The gap in r²SCAN is typically 20 to 30% too narrow, by our tests."], "values": {"mean_surface_energy_J_per_m2": 1.2, "ionisation_energy_eV": [6.63, 4.97], "electron_affinity_eV": [1.87, 0.21], "ionisation_energy_hse06_eV": [7.38, 5.7], "electron_affinity_hse06_eV": [1.58, -0.1], "filled_surface_states_above_valence_top_eV": 0.69, "mean_tensile_surface_stress_averaged_over_directions_N_per_m": -0.1, "outer_atoms_move_out_from_slab_middle_A": [{"Al": -0.36}, {"O": 0.0, "Ba": -0.2}]}, "structure": {"cell": {"a": 10.458, "c": 8.789}, "sites": [["Ba", "2a", 0, 0, 0], ["Ba", "6c", 0.0077, 0.5009, 0.0121], ["Al", "2b", "1/3", "2/3", 0.2018], ["Al", "2b", "1/3", "2/3", 0.8009], ["Al", "6c", 0.1539, 0.3281, 0.7048], ["Al", "6c", 0.1552, 0.3311, 0.3181], ["O", "2b", "1/3", "2/3", 1.0013], ["O", "6c", -0.0031, 0.8197, 0.7342], ["O", "6c", -0.0004, 0.3136, 0.8006], ["O", "6c", 0.1112, 0.3212, 0.5114], ["O", "6c", 0.1818, 0.6846, 0.7439], ["O", "6c", 0.1792, 0.5009, 0.2565]], "relaxed_in": "r²SCAN", "starting_structure": "a measured one from the Crystallography Open Database", "slab": {"atoms": 168, "thickness_A": 26.4, "surface_cell": {"a": 10.46, "b": 10.46, "gamma": 120.0}}}, "ground_state": {"method": "r²SCAN", "program": "dft", "energy_above_hull_meV_per_atom": 0, "magnetic_order": "none"}, "notes_on_the_results": {"notes": ["Another cut of this face gives 1.21 J/m², as the mean of its two sides."]}, "run_times": {"this_property": ["The learned potential PET-OMat, first guess at the structure, which DFT may not use (56 atoms): 11 s on 4 vCPUs (Intel Xeon).", "The learned potential PET-OMat, screening and relaxations of candidate slabs, 4 runs: from 4.0 min (at most 128 atoms, 1 face) to 12 min (at most 200 atoms, 5 faces) on 16 vCPUs (AMD EPYC), summing to 28 min.", "r²SCAN single point, 18 runs: from 19 s (112 atoms, 4 k-points, cell with vacuum) to 16 min (168 atoms, 24 k-points, cell with vacuum) on 16 vCPUs (Intel Xeon), summing to 48 min.", "r²SCAN single point, 6 runs: from 25 s (56 atoms, 12 k-points) to 2.0 min (112 atoms, 4 k-points, cell with vacuum) on 4 vCPUs, summing to 6.0 min.", "r²SCAN relaxation in a fixed cell, 3 runs (112 atoms, 4 k-points, cell with vacuum): from 5 s (5 steps) to 6 s (7 steps) on one H100 GPU, summing to 16 s.", "r²SCAN relaxation in a fixed cell, 7 runs (4 k-points, cell with vacuum): from 63 s (168 atoms, 5 steps) to 4.0 min (168 atoms, 9 steps) on 16 vCPUs, summing to 18 min.", "r²SCAN single point with band energies, 5 runs (168 atoms, cell with vacuum): from 2.8 min (4 k-points, bands at 6 k-points) to 7.8 min (4 k-points, bands at 14 k-points) on 16 vCPUs, summing to 26 min.", "r²SCAN single point with band energies (56 atoms, 12 k-points, bands at 1 k-point): 37 s on 4 vCPUs (Intel Xeon).", "HSE06 single point with band energies (56 atoms, 12 k-points, bands at 1 k-point): 42 s on 32 vCPUs (AMD EPYC).", "HSE06 single point, 4 runs (112 atoms, cell with vacuum): from 70 s to 6.3 min (both of those: 4 k-points) on 16 vCPUs, summing to 13 min.", "Together these used 36 vCPU-hours and 16 s of an H100.", "These runs were for 5 cuts of its faces together."]}}